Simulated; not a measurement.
{"formula": "Au3SnSb3", "space_group": "P-1", "property": "orbital make-up of the electronic states", "method": {"name": "r²SCAN+rVV10, with Löwdin's projections of the states", "program": "our DFT code", "known_error": "In our tests on 61 crystals, our DFT code and VASP agreed within 0.05 eV on a centre and 1 point on a share nine times in ten, but another choice of orbitals often changes a share by 10 to 60% of itself, and typically moves a centre by 0.1 eV, or by 0.3 for an early metal's d and 0.7 for a metal's p."}, "notes": ["Our DFT code projects the states on free atoms' orbitals, made orthogonal by Löwdin's method, and our own script averages over energy, so counts and shares are approximate.", "A shell's centre is the mean energy of the middle 80% of its filled states, over all its element's atoms, and its marks are the means around their 10% and 90% points. Its count includes its share of the bonds, so a formally empty shell has one too.", "Energies are from the Fermi level, and states are counted down to −12 eV, or −17 for Sn 5s, Sn 5p, Sb 5s and Sb 5p. A shell may have gaps between its marks, so its centre is a mean and needn't be a level. Weight in a distant band can pull a mark far out, and the centre too.", "Densities of states are of both spins, and are converged to about 5%, except beside narrow peaks and in dips. Those at the Fermi level are averaged over about 0.1 eV, so beside a steep edge they take in its tail.", "The rest of the states lies in shells that aren't named, such as most elements' outer s, or in no orbital, as between the atoms. Most metals' empty p shells aren't projected on, so their neighbours' counts and shares take in part of that weight.", "These states are calculated without spin–orbit coupling, which would split Au 5d, Sb 5p and Sn 5p."], "values": {"filled_shells": {"Au 5d": {"electrons_per_atom": 9.6, "centre_eV": -5.1, "lower_mark_eV": -6.3, "upper_mark_eV": -3.5}, "Sn 5s": {"electrons_per_atom": 1.7, "centre_eV": -6.95, "lower_mark_eV": -10.1, "upper_mark_eV": -1.6}, "Sn 5p": {"electrons_per_atom": 2.4, "centre_eV": -3.77, "lower_mark_eV": null, "upper_mark_eV": -0.7}, "Sb 5s": {"electrons_per_atom": 1.8, "centre_eV": -9.28, "lower_mark_eV": -11.4, "upper_mark_eV": -3.0}, "Sb 5p": {"electrons_per_atom": 3.3, "centre_eV": -3.35, "lower_mark_eV": -6.8, "upper_mark_eV": -0.6}}, "states_at_the_fermi_level_per_eV_per_atom": 0.39, "mean_states_per_eV_per_atom_in_ranges_from_the_fermi_level": {"−1.5 to 0 eV": 0.44, "−0.3 to 0 eV": 0.39, "0 to 0.3 eV": 0.39, "0 to 1.5 eV": 0.41}, "shares_at_the_fermi_level_percent": {"Sb 5p": 58, "Sn 5p": 12, "Au 5d": 12, "Sb 5s": 5, "Sn 5s": 3, "the rest": 11}, "states_at_the_fermi_level_per_eV_per_atom_of_its_element": {"Au 5d": 0.1, "Sn 5s": 0.077, "Sn 5p": 0.33, "Sb 5s": 0.045, "Sb 5p": 0.52}}, "structure": {"cell": {"a": 6.964, "b": 7.706, "c": 8.336, "alpha": 117.25, "beta": 97.4, "gamma": 108.56}, "sites": [["Au", "2i", 0.1898, 0.1553, 0.3845], ["Au", "2i", 0.2147, 0.861, 0.8057], ["Au", "2i", 0.3061, 0.5085, 0.0886], ["Sn", "2i", 0.4381, 0.2455, 0.172], ["Sb", "2i", 0.127, 0.7723, 0.0789], ["Sb", "2i", 0.1956, 0.5333, 0.4335], ["Sb", "2i", 0.2775, 0.1752, 0.7198]], "relaxed_in": "r²SCAN+rVV10", "starting_structure": "a calculated one from the Alexandria database"}, "ground_state": {"method": "r²SCAN+rVV10", "program": "our DFT code", "energy_above_hull_meV_per_atom": 134, "magnetic_order": "none"}, "notes_on_the_results": {"notes": ["Part of Sn 5p lies far down, among the s bands, which pull its lower mark down to −8.4 eV, so that isn't given as a value.", "Within 1.5 eV of the Fermi level the density of states, per eV and atom and averaged over about 0.1 eV, is highest (0.51) at the lower end of that range. Within 1.5 eV of the Fermi level it is lowest (0.35) at +0.30 eV."]}, "run_times": {"this_property": ["Our DFT code, r²SCAN+rVV10 single point with density of states (14 atoms, 180 k-points, 1,200-point k-mesh for the density of states): 4.2 min on 16 vCPUs (Intel Xeon)."]}}